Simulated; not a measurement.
{"formula": "Pt3Ge2", "space_group": "Cmcm", "property": "lattice thermal conductivity", "of": {"temperature_K": 300}, "method": {"name": "harmonic phonons by finite displacements in r²SCAN", "program": "Our DFT code for the forces and phonopy 4.13 for the interpolation, with our own scripts for the force constants and sums", "known_error": "In our tests of r²SCAN, 11 of 136 crystals with a measured structure had an imaginary mode, and in 7 crystals whose lowest mode was at 20i to 73i cm⁻¹, VASP's lay within 9 cm⁻¹ of it."}, "notes": ["The electrons are smeared by 0.15 eV, which weakens any anomaly that comes from the Fermi surface.", "In a metal an imaginary mode can depend on the functional: in our test on a compound without moments, one of about 70i cm⁻¹ in r²SCAN was a real 75 in PBEsol.", "The k-points can move a metal's low modes far: in our tests a denser mesh raised one by half in one metal, and made a large imaginary one real in another.", "Wavevectors q are in the reciprocal axes of the conventional cell.", "The values leave out spin–orbit coupling.", "The remaining notes are on the crystal's structure and ground state.", "A measured crystal that otherwise matches it is reported with a distortion to a lower symmetry, which the calculated one lacks."], "caution": "Some of these results are doubtful; see the notes after them.", "structure": {"cell": {"a": 3.478, "b": 12.236, "c": 7.606}, "sites": [["Pt", "4c", 0, 0.4653, 0.25], ["Pt", "8f", 0, 0.34, 0.5585], ["Ge", "4a", 0, 0, 0], ["Ge", "4c", 0, 0.2566, 0.25]], "relaxed_in": "r²SCAN", "starting_structure": "a calculated one from the Materials Project"}, "values": {"conductivity_W_per_m_K": null}, "ground_state": {"method": "r²SCAN", "program": "our DFT code", "energy_above_hull_meV_per_atom": 10, "magnetic_order": "none"}, "notes_on_the_results": {"notes": ["No conductivity was calculated, since the Boltzmann equation needs every phonon to be real.", "The imaginary modes weren't calculated again with more k-points, although too few can make one where the bands are steep.", "There are imaginary modes at 1 of the 6 wavevectors that were calculated. The lowest calculated mode is 43i cm⁻¹ at q = (1/2, 1/2, 0). It has 72% of its kinetic energy on Pt and 28% on Ge. So the crystal, as calculated, would distort at 0 K, unless zero-point motion prevents it. Heat can make such a structure stable, which harmonic phonons can't show."]}, "run_times": {"this_property": ["Our DFT code, r²SCAN single point (10 atoms, 480 k-points): 35 s on 4 vCPUs (AMD EPYC).", "Our DFT code, r²SCAN single point, 46 runs: from 21 s (10 atoms, 480 k-points) to 68 s (20 atoms, 240 k-points) on 16 vCPUs, summing to 35 min.", "phonopy, phonon spectrum and thermal properties from given force constants (10 atoms): 1 s on 4 vCPUs (AMD EPYC).", "phonopy, phonon density of states from given force constants (10 atoms): 2 s on 4 vCPUs (AMD EPYC).", "Together these used 9.4 vCPU-hours."]}}